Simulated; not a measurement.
{"formula": "Gd2CuO4", "space_group": "Cmce", "property": "surface energy and band edges", "of": {"face": "(1 1 1)", "terminations": ["O, with 2 Cu at 0.22 Å beneath it as cut", "2 O, with 2 Gd at 0.36 Å beneath it as cut"]}, "method": {"name": "r²SCAN on a slab, with HSE06 for the band edges that are marked so", "program": "dft", "known_error": "Magnets with a gap are untested, and on ten faces of other crystals ionisation energies were on average 0.8 eV too low in r²SCAN and 0.4 eV off in HSE06, and up to 1.7 and 1.1 too low."}, "notes": ["The slab was started in the crystal's magnetic order, and no other was tried at the face.", "The moments are sizes, for each element's outermost atoms, however deep those lie. Each is within a sphere whose radius is about 0.4 of its atom's shortest bond, so a change in that bond at the face changes the value by that alone.", "The cut breaks 16.4 Gd–O (2.25 to 2.83 Å) and 4.1 Cu–O (1.95 to 1.96 Å) bonds per nm², for the two new faces together.", "The slab's two sides differ, so its energy and stress are their means, and any pair of numbers is in the order of the terminations.", "The slab's atoms weren't shaken in DFT, so any distortion that orders the orbitals at the face may have been missed. In our tests with a U on six faces whose ions have a choice of orbitals, shaking lowered two surface energies, by 12 and 23%.", "The slab is bare and stoichiometric. A learned potential (PET-OMat, with Tb for Gd) chose its cut and starting positions, from which r²SCAN relaxed it, with its middle held. A reconstruction may have been missed.", "The remaining notes are on the crystal's structure and ground state.", "r²SCAN can choose the wrong magnetic order, or give one to a crystal that really has none."], "caution": "Some of these results are doubtful; see the notes after them.", "structure": {"cell": {"a": 11.949, "b": 5.494, "c": 5.493}, "sites": [["Gd", "8d", 0.3487, 0, 0], ["Cu", "4a", 0, 0, 0], ["O", "8e", 0.25, 0.2428, 0.25], ["O", "8f", 0, 0.2193, 0.7198]], "relaxed_in": "r²SCAN", "starting_structure": "a calculated one from the Open Quantum Materials Database", "slab": {"atoms": 70, "thickness_A": 18.5, "surface_cell": {"a": 6.58, "b": 7.77, "gamma": 107.2}}}, "values": {"mean_surface_energy_J_per_m2": 1.19, "ionisation_energy_eV": [5.65, 4.95], "electron_affinity_eV": [5.13, 4.43], "ionisation_energy_hse06_eV": [6.05, 6.08], "electron_affinity_hse06_eV": [3.42, 3.46], "mean_tensile_surface_stress_averaged_over_directions_N_per_m": 2.1, "outer_atoms_move_out_from_slab_middle_A": [{"O": -0.21}, {"O": -0.01}], "moment_within_spheres_of_topmost_atoms_μB": [{"Cu": 0.46, "Gd": 6.82}, {"Cu": 0.47, "Gd": 6.79}], "their_moment_within_spheres_in_the_crystal_μB": [{"Cu": 0.49, "Gd": 6.84}, {"Cu": 0.49, "Gd": 6.84}]}, "ground_state": {"method": "r²SCAN", "program": "dft", "energy_above_hull_meV_per_atom": 0, "magnetic_order": "antiferromagnetic"}, "notes_on_the_results": {"notes": ["HSE06 changes the step in potential across the face by 0.6 eV, far more than usual, so its band edges are less sure.", "Another cut of this face gives 1.19 J/m².", "The remaining notes are on the crystal's structure and ground state.", "Without a U, the gap in r²SCAN of a compound with moments on an open d shell can be several times too narrow."]}, "run_times": {"this_property": ["The learned potential PET-OMat, first guess at the structure, which DFT may not use (14 atoms): 8 s on 4 vCPUs (Intel Xeon).", "The learned potential PET-OMat, screening and relaxations of candidate slabs, 3 runs (at most 96 atoms): from 66 s (1 face) to 5.5 min (14 faces) on 16 vCPUs (AMD EPYC), summing to 9.5 min.", "r²SCAN relaxation in a fixed cell, 8 runs (spin-polarised, cell with vacuum): from 60 s (28 atoms, 25 k-points, 5 steps) to 5.4 min (140 atoms, 6 k-points, 5 steps) on 16 vCPUs (AMD EPYC), summing to 22 min.", "r²SCAN single point, 16 runs (spin-polarised): from 23 s (14 atoms, 6×6×6 k-mesh) to 11 min (140 atoms, 12 k-points, cell with vacuum) on 16 vCPUs (AMD EPYC), summing to 35 min.", "r²SCAN single point (28 atoms, 9 k-points, spin-polarised, cell with vacuum): 47 s on 4 vCPUs (AMD EPYC).", "r²SCAN single point with band energies, 5 runs (spin-polarised): from 21 s (14 atoms, 162 k-points, bands at 1 k-point) to 17 min (140 atoms, 12 k-points, bands at 17 k-points, cell with vacuum) on 16 vCPUs (AMD EPYC), summing to 32 min.", "r²SCAN single point with band energies (14 atoms, 36 k-points, bands at 1 k-point, spin-polarised): 18 s on 4 vCPUs (AMD EPYC).", "HSE06 single point with band energies (14 atoms, 36 k-points, bands at 5 k-points, spin-polarised): 68 s on 16 vCPUs (AMD EPYC).", "HSE06 single point, 3 runs (spin-polarised, cell with vacuum): from 2.0 min (28 atoms, 9 k-points) to 7.5 min (56 atoms, 6 k-points) on 16 vCPUs (AMD EPYC), summing to 12 min.", "HSE06 single point (84 atoms, 6 k-points, spin-polarised, cell with vacuum): 8.8 min on 32 vCPUs (Intel Xeon).", "Together these used 34 vCPU-hours.", "These runs were for 4 cuts of its faces together."]}}